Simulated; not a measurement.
{"formula": "CuMgP4O12", "space_group": "C2/c", "property": "phonon spectrum", "method": {"name": "harmonic phonons by finite displacements in r²SCAN", "program": "The DFT code for the forces and phonopy 4.13 for the interpolation, with our own scripts for the force constants and sums", "known_error": "In our tests of r²SCAN on magnetic insulators, mostly with a U, the highest optical frequency at Γ, without any longitudinal shift, was typically 1% from the measured one and at worst 35% (17 crystals), and the entropy, which lacks the spins' part, up to 22% too low (4)."}, "notes": ["The force constants are from frozen waves at 6 distinct wavevectors, on a superlattice that is at least 14 Å across.", "The LO–TO splitting is from Born charges and ε∞ found by perturbation theory with PBEsol+U, on the crystal as relaxed in PBEsol+U, with a U of 7 eV on Cu, so the longitudinal modes and the highest frequency are less sure than the rest.", "The optical frequencies at Γ are without the shift of the longitudinal modes.", "The sums over the modes are given whether or not the crystal survives to each temperature, and leave out anharmonicity, thermal expansion and the spins' part.", "An instability between the calculated wavevectors could be missed, as could a weak one to a uniform strain.", "The Debye temperature is that of a Debye spectrum with the same mean frequency, and can lie far from the usual one, which rests on the sound waves.", "The dispersion's lines are in the reciprocal axes of the conventional cell, and run from Γ up to the wave that doubles the primitive cell. A point with * is interpolated, which is least sure for the lowest branches, and can make a real mode imaginary. At ζ = 0 the longitudinal modes have their shift for that direction. Only the lowest and the highest modes are listed, and … stands for the rest.", "Wavevectors q are in the reciprocal axes of the conventional cell.", "The remaining notes are on the crystal's structure and ground state.", "r²SCAN can choose the wrong magnetic order, or give one to a crystal that really has none."], "caution": "The crystal's structure or ground state is in some doubt; see the notes after the results.", "structure": {"cell": {"a": 11.575, "b": 8.355, "c": 9.914, "beta": 119.07}, "sites": [["Cu", "4c", 0.25, 0.25, 0], ["Mg", "4e", 0, 0.5464, 0.25], ["P", "8f", 0.0103, 0.238, 0.4787], ["P", "8f", 0.1959, 0.0107, 0.7078], ["O", "8f", 0.037, 0.3767, 0.4076], ["O", "8f", 0.054, 0.2648, 0.9216], ["O", "8f", 0.0734, 0.1086, 0.1515], ["O", "8f", 0.1461, 0.1457, 0.5774], ["O", "8f", 0.1935, 0.4264, 0.7993], ["O", "8f", 0.2193, 0.0772, 0.8572]], "relaxed_in": "r²SCAN", "starting_structure": "a calculated one from the Materials Project"}, "values": {"has_imaginary_modes": false, "highest_frequency_cm-1": 1373, "optical_frequencies_at_gamma_cm-1": [87, 91, 91, 94, 104, 113, 116, 134, 138, 139, 147, 157, 161, 169, 174, 183, 189, 193, 194, 202, 214, 216, 219, 220, 229, 234, 236, 240, 241, 281, 285, 288, 290, 297, 311, 316, 320, 326, 331, 334, 347, 348, 350, 353, 356, 377, 378, 385, 393, 396, 399, 416, 423, 431, 445, 456, 456, 457, 464, 478, 498, 500, 520, 528, 534, 534, 553, 567, 568, 569, 578, 584, 588, 651, 669, 696, 705, 731, 732, 781, 807, 921, 922, 1010, 1015, 1020, 1024, 1029, 1046, 1073, 1082, 1088, 1094, 1142, 1143, 1155, 1175, 1258, 1265, 1266, 1287, 1296, 1323, 1323, 1330], "highest_longitudinal_frequency_at_gamma_cm-1": 1368, "frequencies_at_zone_boundary_cm-1": {"q = (1, 0, 0)": [58, 86, 90, 91, 107, 110, 111, 114, 120, 123, 131, 132, 137, 141, 152, 163, 167, 168, 175, 180, 183, 189, 196, 208, 209, 214, 223, 229, 230, 253, 263, 264, 265, 267, 278, 284, 294, 298, 301, 319, 336, 338, 341, 341, 344, 354, 359, 367, 375, 380, 387, 392, 403, 413, 416, 429, 436, 442, 442, 460, 462, 465, 490, 491, 496, 518, 530, 531, 541, 541, 569, 572, 580, 580, 580, 589, 659, 673, 691, 706, 728, 752, 774, 804, 921, 922, 998, 1003, 1029, 1045, 1053, 1068, 1072, 1097, 1103, 1109, 1142, 1145, 1145, 1176, 1257, 1265, 1270, 1279, 1303, 1304, 1331, 1373], "q = (0, 0, 1/2)": [63, 63, 79, 79, 89, 89, 107, 107, 110, 110, 122, 122, 142, 142, 149, 149, 171, 171, 182, 182, 194, 194, 214, 214, 217, 217, 221, 221, 242, 242, 254, 254, 273, 273, 286, 286, 300, 300, 327, 327, 329, 329, 340, 340, 351, 351, 358, 358, 373, 373, 387, 387, 408, 408, 422, 422, 439, 439, 450, 450, 466, 466, 500, 500, 510, 510, 532, 532, 552, 552, 567, 567, 577, 577, 585, 585, 662, 662, 707, 707, 730, 730, 795, 795, 921, 921, 1019, 1019, 1023, 1023, 1057, 1057, 1081, 1081, 1095, 1095, 1145, 1145, 1166, 1166, 1261, 1261, 1285, 1285, 1322, 1322, 1333, 1333], "q = (1/2, 1/2, 0)": [68, 78, 81, 84, 97, 99, 105, 107, 113, 114, 126, 132, 136, 140, 150, 158, 159, 173, 175, 180, 186, 198, 206, 211, 212, 217, 226, 233, 237, 239, 248, 253, 261, 275, 281, 286, 298, 300, 313, 316, 326, 339, 341, 342, 355, 358, 361, 366, 376, 382, 392, 398, 402, 406, 417, 422, 432, 442, 443, 458, 460, 467, 490, 500, 502, 505, 526, 532, 557, 563, 566, 571, 576, 583, 583, 584, 652, 665, 692, 704, 727, 745, 794, 798, 921, 922, 1000, 1010, 1029, 1033, 1062, 1074, 1077, 1078, 1084, 1114, 1142, 1150, 1155, 1170, 1261, 1262, 1272, 1290, 1305, 1309, 1325, 1364], "q = (1/2, 1/2, 1/2)": [70, 78, 84, 89, 95, 100, 102, 104, 108, 115, 128, 128, 133, 152, 158, 158, 169, 171, 174, 182, 188, 195, 200, 204, 209, 216, 225, 232, 234, 235, 250, 253, 261, 275, 288, 295, 299, 303, 309, 322, 326, 340, 343, 346, 352, 354, 358, 363, 378, 380, 386, 396, 398, 406, 410, 419, 435, 436, 455, 457, 460, 467, 486, 499, 508, 520, 523, 533, 546, 554, 569, 570, 579, 583, 583, 586, 658, 659, 700, 702, 728, 743, 791, 797, 921, 921, 1014, 1015, 1025, 1032, 1056, 1063, 1076, 1081, 1089, 1102, 1143, 1146, 1159, 1168, 1265, 1268, 1270, 1288, 1301, 1311, 1328, 1368], "q = (1, 0, 1/2)": [76, 76, 85, 85, 100, 100, 114, 114, 122, 122, 137, 137, 142, 142, 154, 154, 169, 169, 174, 174, 187, 187, 202, 202, 216, 216, 226, 226, 239, 239, 251, 251, 265, 265, 291, 291, 296, 296, 317, 317, 332, 332, 343, 343, 347, 347, 362, 362, 378, 378, 389, 389, 405, 405, 419, 419, 438, 438, 455, 455, 463, 463, 503, 503, 509, 509, 523, 523, 541, 541, 568, 568, 580, 580, 585, 585, 662, 662, 700, 700, 737, 737, 793, 793, 921, 921, 1009, 1009, 1029, 1029, 1062, 1062, 1085, 1085, 1100, 1100, 1143, 1143, 1159, 1159, 1261, 1261, 1273, 1273, 1312, 1312, 1352, 1352]}, "dispersion_cm-1": {"(ζ, 0, 0)": {"ζ = 0": [0, 0, 0, 87, 91, 91, 94, 104, 113, 116, 134, 137, 139, 147, 157, 162, 169, "…", 1287, 1303, 1323, 1323, 1330], "ζ = 1/2*": [46, 61, 82, 82, 90, 104, 104, 107, 111, 121, 123, 137, 141, 153, 154, 158, "…", 1287, 1303, 1303, 1327, 1360], "ζ = 1": [58, 86, 90, 91, 107, 110, 111, 114, 120, 123, 131, 132, 137, 141, 152, "…", 1279, 1303, 1304, 1331, 1373]}, "(0, ζ, 0)": {"ζ = 0": [0, 0, 0, 87, 91, 91, 94, 104, 113, 116, 135, 138, 139, 147, 157, 161, 172, "…", 1287, 1296, 1323, 1323, 1368], "ζ = 1/2*": [73, 77, 88, 93, 97, 102, 104, 108, 113, 118, 128, 130, 137, 143, 156, "…", 1282, 1294, 1319, 1326, 1370], "ζ = 1": [58, 86, 90, 91, 107, 110, 111, 114, 120, 123, 131, 132, 137, 141, 152, "…", 1279, 1303, 1304, 1331, 1373]}, "(0, 0, ζ)": {"ζ = 0": [0, 0, 0, 87, 91, 91, 94, 104, 113, 116, 134, 137, 139, 147, 157, 166, 169, "…", 1287, 1323, 1323, 1330, 1332], "ζ = 1/4*": [34, 44, 52, 85, 88, 94, 97, 98, 117, 121, 122, 133, 135, 151, 153, "…", 1287, 1322, 1323, 1332, 1333], "ζ = 1/2": [63, 63, 79, 79, 89, 89, 107, 107, 110, 110, 122, 122, 142, 142, 149, 149, 171, 171, 182, 182, 194, 194, 214, 214, 217, 217, 221, 221, 242, 242, "…", 1166, 1166, 1261, 1261, 1285, 1285, 1322, 1322, 1333, 1333]}}, "density_of_states": {"bin_width_cm-1": 100, "percent_of_modes": [5, 15, 14, 14, 11, 11, 3, 4, 0, 2, 8, 5, 4, 3]}, "mean_frequency_cm-1": 528, "mean_frequency_by_element_cm-1": {"Cu": 202, "Mg": 314, "P": 643, "O": 534}, "debye_temperature_of_the_mean_frequency_K": 1012, "widest_gap_cm-1": 113, "branch_groups": [{"branches": 62, "range_cm-1": [0, 469], "kinetic_energy_percent": {"O": 67, "P": 15}}, {"branches": 14, "range_cm-1": [478, 590], "kinetic_energy_percent": {"O": 72, "P": 24}}, {"branches": 2, "range_cm-1": [650, 673], "kinetic_energy_percent": {"P": 50, "O": 49}}, {"branches": 2, "range_cm-1": [691, 709], "kinetic_energy_percent": {"P": 63, "O": 36}}, {"branches": 2, "range_cm-1": [726, 752], "kinetic_energy_percent": {"P": 52, "O": 48}}, {"branches": 2, "range_cm-1": [774, 807], "kinetic_energy_percent": {"P": 72, "O": 28}}, {"branches": 2, "range_cm-1": [920, 922], "kinetic_energy_percent": {"O": 87, "P": 13}}, {"branches": 10, "range_cm-1": [998, 1117], "kinetic_energy_percent": {"O": 79, "P": 21}}, {"branches": 4, "range_cm-1": [1142, 1181], "kinetic_energy_percent": {"O": 74, "P": 25}}, {"branches": 8, "range_cm-1": [1257, 1373], "kinetic_energy_percent": {"O": 60, "P": 40}}], "zero_point_energy_meV_per_atom": 98.1, "vibrational_free_energy_meV_per_atom": {"50 K": 98, "100 K": 97, "200 K": 90, "298 K": 77, "600 K": 8, "1000 K": -135}, "vibrational_entropy_J_per_K_mol_atoms": {"50 K": 0.9, "100 K": 3.6, "200 K": 9.7, "298 K": 15.3, "600 K": 28.3, "1000 K": 39.7}, "isochoric_heat_capacity_J_per_K_mol_atoms": {"50 K": 2.1, "100 K": 6.0, "200 K": 12.0, "298 K": 15.7, "600 K": 21.1, "1000 K": 23.3}, "isochoric_specific_heat_at_298_K_J_per_g_K": 0.699, "mean_on_site_force_constant_N_per_m": {"Cu": 195, "Mg": 158, "P": 1037, "O": 400}, "rms_displacement_along_one_axis_at_298_K_Å": {"Cu": 0.079, "Mg": 0.082, "P": 0.074, "O": 0.102}, "rms_displacement_along_one_axis_at_0_K_Å": {"Cu": 0.041, "Mg": 0.051, "P": 0.041, "O": 0.06}, "rms_displacement_by_axis_at_298_K_Å": {"Cu": {"a": 0.078, "b": 0.081, "c": 0.082}, "Mg": {"a": 0.08, "b": 0.078, "c": 0.088}, "P": {"a": 0.075, "b": 0.071, "c": 0.081}, "O": {"a": 0.101, "b": 0.102, "c": 0.104}}}, "ground_state": {"method": "r²SCAN", "program": "dft", "energy_above_hull_meV_per_atom": 4, "magnetic_order": "ferromagnetic", "kind_of_order_is_decided_in_this_method": false}, "notes_on_the_results": {"notes": ["The zone's boundary is listed only where a wave doubles the cell. The softest mode there has 81% of its kinetic energy on O and 12% on Cu. O moves furthest.", "The forces are those of its calculated ferromagnetic order at 0 K.", "The remaining notes are on the crystal's structure and ground state.", "The magnetic order is undecided, since the lowest states are too close to rank with confidence.", "Without a U, the gap in r²SCAN of a compound with moments on an open d shell can be several times too narrow."]}, "run_times": {"this_property": ["r²SCAN single point, 254 runs (spin-polarised): from 26 s (36 atoms, 72 k-points) to 2.0 min (72 atoms, 36 k-points) on 16 vCPUs (AMD EPYC), summing to 5.8 h.", "PBEsol+U single point, 3 runs (36 atoms, spin-polarised): from 12 s (36 k-points) to 27 s (100 k-points) on 16 vCPUs (AMD EPYC), summing to 52 s.", "PBEsol+U search for the lowest filling of the orbitals (36 atoms, 9 k-points, spin-polarised, light settings): 2.4 min on 4 vCPUs (AMD EPYC).", "PBEsol+U relaxation (36 atoms, 36 k-points, spin-polarised, 7 steps): 28 s on 16 vCPUs (AMD EPYC).", "PBEsol+U single point with band energies, 2 runs (36 atoms, 100 k-points, spin-polarised): 34 s (bands at 23 k-points) and 42 s (bands at 74 k-points) on 16 vCPUs (AMD EPYC).", "PBEsol+U DFPT permittivity and Born charges with their ground state (36 atoms, 45 k-points, further k-points of its own for the field's response, spin-polarised): 1.8 min on 16 vCPUs (AMD EPYC).", "phonopy, phonon spectrum and thermal properties from given force constants (36 atoms): 23 s on 4 vCPUs (AMD EPYC).", "phonopy, phonon density of states from given force constants (36 atoms): 8 s on 4 vCPUs (AMD EPYC).", "phonopy, phonon dispersion from given force constants (36 atoms): 3 s on 4 vCPUs (AMD EPYC).", "Together these used 94 vCPU-hours."]}}